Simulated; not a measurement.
{"material": "NbSi₂ on CdTe(001)", "family": "semiconductors under one contact", "design": {"semiconductor": "CdTe", "face": "(001)", "contact": "NbSi2"}, "name": "NbSi₂ on CdTe(001)", "semiconductor": "CdTe", "semiconductor_face": "(001)", "contact": "NbSi2", "contact_structure": "CrSi₂ type", "contact_space_group": "P6_222", "spin": "none, so any magnetic order is left out", "terminating_element": null, "segregated_element": null, "method": "Periodic cells of alternating semiconductor and contact, each with two interfaces and its own orientation of the contact, which takes the strain. The learned potential PET-MAD chose each cell's endings and arrangement. Our DFT code then relaxed all but the semiconductor's middle in r²SCAN (PAW, 480 eV). A barrier joins r²SCAN's Fermi level to the bulk's HSE06 band edges through the electrostatic potential in that middle, with spin–orbit coupling in the valence edge. It and the interface energy are means of the cell's two interfaces. The interface energy is against the bulk semiconductor and the strained contact, whose strain energy is the learned potential's, at the chemical potentials given, which are in the middle of any range that is left free, and against the pure element for any added atoms. That with no reservoir has each cell at the potentials that favour it least, of those that the two crystals allow. A relaxation has settled once its forces are under 0.12 eV/Å and the next step promises under 0.03 eV, or once they are under 0.35 eV/Å and two steps have gained under 0.03 eV.", "check_against_measurements": {"summary": "The calculated electron barriers were compared with 84 published values, for cleanly laid metals and a few silicides on 16 semiconductors, and their difference between two semiconductors under one contact was 0.42 eV off (root mean square), or 0.38 eV without two partly finished cases. Diamond, SiC, GaN and ZnO were then set aside, as their barriers had been 0.6 to 1.2 eV off in separate checks of changing the contact, and on the other eleven it was 0.30 eV off, against 0.58 eV for predicting none, with barriers that were 0.16 eV too low on average, and nearly 0.4 eV on ZnS, ZnTe and CdTe. The difference between two contacts on one III–V crystal was worse than predicting none, and so was that between two nitrides or other such compounds on Si or Ge. On Ge, counting a later comparison, six of the seven contacts that were calculated under 0.35 eV measure 0.49 to 0.60. The ordered alloys, InAs, GaSb, AlSb, AlP, BP, BAs, BeTe, CdSe, the polar faces of CdS, compound contacts on any of these but Si and Ge, hole barriers, interface energies and the effect of changing the face are unchecked.", "properties": {"electron barrier": {"bar": "missed, with an error in a change of 0.42 eV, against a bar of 0.40 and 1.50 for predicting no change, once two partly finished cases are counted", "least_change_taken_as_resolved": "0.45 eV"}}, "failed": {"a barrier's change between two contacts on one III–V crystal": "an error in a change of 0.22 eV, against a bar of 0.40 and 0.17 for predicting no change", "a barrier's change between two nitrides or other such compounds on Si or Ge": "an error in a change of 0.36 eV, against a bar of 0.40 and 0.26 for predicting no change"}}, "notes": ["every interface is clean and at 0 K; the search lets the outer 3 to 4 Å of each crystal mix, which for a reactive metal can take up most or all of the contact, as that may be only 11 Å thick", "the search is short and can miss the lowest arrangement, and the barriers have no image lowering or band bending", "the k-mesh is shifted to leave out the zone's centre, so states at a band's very edge aren't sampled; a negative barrier means that the Fermi level lies in the band, and its size is rough", "VASP supplied the band edges' small steps from the k-mesh to the true extrema, and the spin–orbit shift"], "caution": "Some of these results are doubtful; see the notes after them.", "electron_barrier_eV": 0.52, "hole_barrier_eV": 0.72, "hse06_band_gap_eV": 1.24, "interface_energy_J_per_m2": 1.42, "interface_energy_with_no_reservoir_J_per_m2": 2.07, "values_are": "means over the cells", "cells_without_a_result": 0, "barrier_standard_error_eV": 0.1, "barrier_standard_error_is": "from the 0.14 eV by which such a contact's cells usually scatter", "chemical_potentials_against_the_elements_eV": {"Cd": -0.57, "Te": -0.57, "Nb": -0.8, "Si": -0.4}, "cells": [{"contact_face": "(10-11)", "contact_strains_percent": [2.0, -5.7], "area_angstrom2": 107.6, "formula": "Cd35Nb36Si59Te42", "electron_barrier_eV": 0.59, "hole_barrier_eV": 0.66, "interface_energy_J_per_m2": 1.41, "k_mesh": [4, 4, 1], "largest_force_eV_per_angstrom": 0.057, "relaxation_settled": true, "thickest_mixed_layer_angstrom": 0.0, "contact_atoms": 95, "contact_atoms_over_3.6_angstrom_from_the_semiconductors": 63, "structure_from_the_learned_potential": {"lattice_angstrom": [[4.639, 9.278, 0.0], [-9.278, 4.639, 0.0], [-1.077, 3.043, 37.876]], "species": ["Si", "Si", "Si", "Si", "Si", "Si", "Si", "Si", "Si", "Si", "Si", "Si", "Nb", "Si", "Nb", "Nb", "Si", "Si", "Nb", "Nb", "Nb", "Si", "Nb", "Si", "Nb", "Nb", "Si", "Te", "Te", "Te", "Te", "Te", "Te", "Cd", "Cd", "Cd", "Cd", "Cd", "Te", "Te", "Te", "Te", "Te", "Cd", "Cd", "Cd", "Cd", "Cd", "Te", "Te", "Te", "Te", "Te", "Cd", "Cd", "Cd", "Cd", "Cd", "Te", "Te", "Te", "Te", "Te", "Cd", "Cd", "Cd", "Cd", "Cd", "Te", "Te", "Te", "Te", "Te", "Cd", "Cd", "Cd", "Cd", "Cd", "Te", "Te", "Te", "Te", "Te", "Cd", "Cd", "Cd", "Cd", "Cd", "Te", "Te", "Te", "Te", "Te", "Cd", "Cd", "Cd", "Cd", "Te", "Cd", "Te", "Te", "Te", "Te", "Te", "Si", "Nb", "Nb", "Nb", "Si", "Nb", "Nb", "Nb", "Nb", "Nb", "Si", "Nb", "Si", "Si", "Si", "Si", "Si", "Si", "Si", "Si", "Si", "Si", "Si", "Si", "Si", "Si", "Si", "Si", "Si", "Nb", "Nb", "Nb", "Nb", "Nb", "Nb", "Nb", "Nb", "Nb", "Si", "Si", "Si", "Si", "Si", "Si", "Si", "Si", "Si", "Si", "Si", "Si", "Si", "Si", "Si", "Si", "Si", "Si", "Nb", "Nb", "Nb", "Nb", "Nb", "Nb", "Nb", "Nb", "Nb", "Si", "Si", "Si"], "cartesian_positions_angstrom": [[-3.425, 4.401, -16.072], [-3.409, 12.132, -16.067], [1.219, 5.944, -16.065], [0.704, 3.593, -15.391], [-7.785, 5.927, -15.386], [1.493, 9.049, -15.368], [-3.168, 7.509, -15.348], [-3.955, 2.083, -15.348], [-3.956, 9.819, -15.34], [3.292, 7.457, -14.757], [-1.364, 5.943, -14.727], [-5.978, 4.377, -14.695], [-1.911, 3.493, -14.239], [-1.144, 1.097, -14.229], [-6.554, 9.654, -14.222], [-1.894, 11.215, -14.204], [-5.795, 7.244, -14.164], [-1.139, 8.809, -14.146], [-3.874, 13.429, -13.756], [0.802, 7.271, -13.725], [-3.859, 5.711, -13.716], [0.195, 4.916, -13.163], [0.943, 2.521, -13.062], [-4.458, 11.128, -13.061], [1.022, 10.306, -13.044], [-3.688, 8.768, -13.006], [-4.405, 3.392, -12.999], [-1.643, 2.672, -11.551], [-6.584, 8.846, -11.492], [-1.86, 10.46, -11.447], [2.242, 8.289, -11.461], [-2.703, 6.67, -11.398], [-7.525, 5.061, -11.328], [0.224, 6.084, -10.791], [-4.736, 4.685, -10.468], [-4.228, 9.05, -9.84], [0.26, 9.502, -9.693], [-0.04, 0.017, -9.203], [-4.545, 2.637, -8.294], [-0.023, 7.088, -8.189], [-4.591, 11.375, -8.152], [-4.73, 6.796, -8.208], [-0.042, 2.562, -8.176], [2.323, 6.935, -6.534], [-2.279, 2.337, -6.541], [-2.429, 6.929, -6.565], [-2.191, 11.607, -6.571], [-7.056, 6.956, -6.557], [2.32, 9.278, -4.92], [-2.32, 4.639, -4.92], [-2.32, 9.278, -4.92], [-6.959, 4.639, -4.92], [-6.959, 9.278, -4.92], [-4.639, 9.278, -3.28], [0.0, 0.0, -3.28], [0.0, 4.639, -3.28], [0.0, 9.278, -3.28], [-4.639, 4.639, -3.28], [-4.639, 11.598, -1.64], [0.0, 2.32, -1.64], [0.0, 6.959, -1.64], [0.0, 11.598, -1.64], [-4.639, 6.959, -1.64], [-2.32, 6.959, 0.0], [-2.32, 11.598, 0.0], [-6.959, 6.959, 0.0], [2.32, 6.959, 0.0], [-2.32, 2.32, 0.0], [-2.32, 9.278, 1.64], [-6.959, 4.639, 1.64], [-6.959, 9.278, 1.64], [2.32, 9.278, 1.64], [-2.32, 4.639, 1.64], [0.0, 4.639, 3.28], [0.0, 9.278, 3.28], [-4.639, 4.639, 3.28], [-4.639, 9.278, 3.28], [0.0, 0.0, 3.28], [0.0, 6.959, 4.92], [0.0, 11.598, 4.92], [-4.639, 6.959, 4.92], [-4.639, 11.598, 4.92], [0.0, 2.32, 4.92], [-6.951, 6.771, 6.638], [2.357, 6.988, 6.541], [-2.287, 2.233, 6.553], [-2.321, 7.126, 6.496], [-2.323, 11.614, 6.558], [-2.686, 9.309, 8.175], [-2.425, 4.698, 8.031], [-7.311, 4.519, 8.294], [2.51, 9.223, 8.296], [2.325, 4.692, 8.256], [-0.139, 9.551, 9.064], [-4.809, 4.499, 9.466], [-0.131, 5.265, 9.533], [-6.348, 9.488, 11.035], [-0.057, 2.82, 11.088], [3.47, 9.342, 11.155], [0.582, 11.3, 11.227], [-0.678, 7.489, 11.368], [-5.501, 6.474, 11.444], [-3.158, 10.169, 11.864], [-2.639, 4.994, 12.517], [2.201, 6.776, 12.994], [1.228, 9.087, 13.039], [-3.237, 7.605, 13.062], [-7.925, 6.148, 13.09], [-7.242, 3.736, 13.093], [-0.779, 11.383, 13.657], [-5.266, 9.888, 13.725], [-0.629, 3.628, 13.741], [-0.465, 6.598, 14.107], [-5.077, 5.123, 14.114], [-1.329, 1.294, 14.161], [-5.107, 12.876, 14.181], [-5.907, 7.514, 14.252], [-1.245, 8.986, 14.257], [1.493, 4.992, 14.666], [-3.226, 3.395, 14.718], [-3.207, 11.26, 14.747], [1.701, 8.088, 15.336], [0.9, 10.401, 15.342], [-2.928, 6.547, 15.345], [-3.642, 8.888, 15.363], [-7.567, 5.021, 15.37], [0.979, 2.698, 15.41], [-5.741, 3.465, 16.02], [-1.085, 5.009, 16.03], [-5.742, 11.206, 16.035], [3.701, 9.476, 16.456], [-5.543, 6.384, 16.465], [-0.914, 7.911, 16.475], [-6.252, 8.794, 16.598], [-1.638, 10.324, 16.581], [-1.638, 2.597, 16.575], [-3.654, 12.596, 17.179], [-3.642, 4.84, 17.138], [0.995, 6.392, 17.157], [-8.025, 6.307, 17.744], [-3.385, 7.859, 17.726], [1.24, 9.4, 17.724], [0.402, 4.019, 17.802], [-4.243, 10.217, 17.805], [-4.249, 2.471, 17.794], [-6.142, 4.702, 18.29], [-1.515, 6.244, 18.282], [3.128, 7.802, 18.292], [-5.876, 7.766, 18.924], [-1.24, 9.316, 18.922], [-1.236, 1.579, 18.912], [2.621, 5.459, 18.943], [-2.023, 11.644, 18.943], [-2.023, 3.907, 18.93], [-8.705, 4.647, 19.576], [-4.064, 6.191, 19.552], [0.573, 7.74, 19.56], [0.76, 2.944, 20.056], [-3.88, 9.136, 20.062], [0.755, 10.676, 20.056], [-4.615, 11.52, 20.141], [-4.613, 3.787, 20.129], [0.025, 5.334, 20.121], [-6.618, 6.036, 20.69], [-1.984, 7.591, 20.69], [2.656, 9.131, 20.678], [-6.359, 9.052, 21.28], [-1.715, 10.607, 21.285], [-1.719, 2.865, 21.263], [2.048, 6.754, 21.396], [-7.235, 3.666, 21.417], [-2.599, 5.212, 21.38]]}, "structure_relaxed_in_r2scan": {"lattice_angstrom": [[4.639, 9.278, 0.0], [-9.278, 4.639, 0.0], [-1.049, 3.013, 37.923]], "species": ["Si", "Si", "Si", "Si", "Si", "Si", "Si", "Si", "Si", "Si", "Si", "Si", "Nb", "Si", "Nb", "Nb", "Si", "Si", "Nb", "Nb", "Nb", "Si", "Nb", "Si", "Nb", "Nb", "Si", "Te", "Te", "Te", "Te", "Te", "Te", "Cd", "Cd", "Cd", "Cd", "Cd", "Te", "Te", "Te", "Te", "Te", "Cd", "Cd", "Cd", "Cd", "Cd", "Te", "Te", "Te", "Te", "Te", "Cd", "Cd", "Cd", "Cd", "Cd", "Te", "Te", "Te", "Te", "Te", "Cd", "Cd", "Cd", "Cd", "Cd", "Te", "Te", "Te", "Te", "Te", "Cd", "Cd", "Cd", "Cd", "Cd", "Te", "Te", "Te", "Te", "Te", "Cd", "Cd", "Cd", "Cd", "Cd", "Te", "Te", "Te", "Te", "Te", "Cd", "Cd", "Cd", "Cd", "Te", "Cd", "Te", "Te", "Te", "Te", "Te", "Si", "Nb", "Nb", "Nb", "Si", "Nb", "Nb", "Nb", "Nb", "Nb", "Si", "Nb", "Si", "Si", "Si", "Si", "Si", "Si", "Si", "Si", "Si", "Si", "Si", "Si", "Si", "Si", "Si", "Si", "Si", "Nb", "Nb", "Nb", "Nb", "Nb", "Nb", "Nb", "Nb", "Nb", "Si", "Si", "Si", "Si", "Si", "Si", "Si", "Si", "Si", "Si", "Si", "Si", "Si", "Si", "Si", "Si", "Si", "Si", "Nb", "Nb", "Nb", "Nb", "Nb", "Nb", "Nb", "Nb", "Nb", "Si", "Si", "Si"], "cartesian_positions_angstrom": [[-3.407, 4.393, -16.103], [-3.395, 12.124, -16.085], [1.236, 5.937, -16.09], [0.711, 3.61, -15.396], [-7.801, 5.952, -15.419], [1.479, 9.058, -15.412], [-3.165, 7.516, -15.392], [-3.938, 2.094, -15.37], [-3.933, 9.817, -15.379], [3.274, 7.452, -14.845], [-1.356, 5.947, -14.783], [-5.997, 4.383, -14.76], [-1.903, 3.501, -14.212], [-1.192, 1.07, -14.253], [-6.548, 9.657, -14.173], [-1.909, 11.208, -14.132], [-5.852, 7.193, -14.161], [-1.171, 8.769, -14.161], [-3.874, 13.468, -13.765], [0.83, 7.292, -13.741], [-3.855, 5.736, -13.748], [0.223, 4.945, -13.18], [0.905, 2.515, -13.09], [-4.434, 11.136, -13.178], [1.004, 10.281, -13.089], [-3.714, 8.744, -13.064], [-4.337, 3.404, -13.041], [-1.772, 2.665, -11.513], [-6.649, 8.82, -11.423], [-2.021, 10.415, -11.332], [2.251, 8.28, -11.483], [-2.686, 6.667, -11.459], [-7.513, 5.033, -11.354], [0.308, 5.992, -10.742], [-4.69, 4.635, -10.503], [-4.291, 9.08, -9.78], [0.188, 9.459, -9.719], [-0.0, 0.046, -9.21], [-4.553, 2.6, -8.292], [-0.034, 7.071, -8.172], [-4.624, 11.422, -8.118], [-4.702, 6.771, -8.222], [-0.027, 2.593, -8.182], [2.298, 6.946, -6.528], [-2.27, 2.332, -6.556], [-2.438, 6.936, -6.555], [-2.199, 11.606, -6.579], [-7.036, 6.956, -6.567], [2.32, 9.278, -4.92], [-2.32, 4.639, -4.92], [-2.32, 9.278, -4.92], [-6.959, 4.639, -4.92], [-6.959, 9.278, -4.92], [-4.639, 9.278, -3.28], [0.0, 0.0, -3.28], [0.0, 4.639, -3.28], [0.0, 9.278, -3.28], [-4.639, 4.639, -3.28], [-4.639, 11.598, -1.64], [0.0, 2.32, -1.64], [0.0, 6.959, -1.64], [0.0, 11.598, -1.64], [-4.639, 6.959, -1.64], [-2.32, 6.959, 0.0], [-2.32, 11.598, 0.0], [-6.959, 6.959, 0.0], [2.32, 6.959, 0.0], [-2.32, 2.32, 0.0], [-2.32, 9.278, 1.64], [-6.959, 4.639, 1.64], [-6.959, 9.278, 1.64], [2.32, 9.278, 1.64], [-2.32, 4.639, 1.64], [0.0, 4.639, 3.28], [0.0, 9.278, 3.28], [-4.639, 4.639, 3.28], [-4.639, 9.278, 3.28], [0.0, 0.0, 3.28], [0.0, 6.959, 4.92], [0.0, 11.598, 4.92], [-4.639, 6.959, 4.92], [-4.639, 11.598, 4.92], [0.0, 2.32, 4.92], [-6.958, 6.787, 6.646], [2.349, 6.937, 6.556], [-2.297, 2.242, 6.536], [-2.325, 7.144, 6.501], [-2.325, 11.59, 6.555], [-2.699, 9.318, 8.191], [-2.453, 4.687, 8.004], [-7.339, 4.506, 8.267], [2.483, 9.22, 8.241], [2.348, 4.66, 8.306], [-0.143, 9.5, 9.084], [-4.84, 4.441, 9.429], [-0.147, 5.203, 9.497], [-6.415, 9.337, 11.145], [-0.126, 2.767, 11.119], [3.422, 9.235, 11.086], [0.581, 11.29, 11.229], [-0.669, 7.434, 11.287], [-5.517, 6.371, 11.43], [-3.107, 10.179, 11.985], [-2.601, 5.005, 12.531], [2.235, 6.813, 12.982], [1.23, 9.096, 13.06], [-3.26, 7.589, 13.094], [-7.923, 6.17, 13.111], [-7.219, 3.758, 13.138], [-0.734, 11.433, 13.684], [-5.262, 9.951, 13.797], [-0.604, 3.649, 13.752], [-0.458, 6.649, 14.069], [-5.096, 5.145, 14.116], [-1.386, 1.321, 14.146], [-5.098, 12.901, 14.15], [-5.902, 7.563, 14.213], [-1.298, 9.033, 14.222], [1.474, 5.038, 14.72], [-3.228, 3.477, 14.777], [-3.213, 11.304, 14.79], [1.725, 8.128, 15.355], [0.951, 10.445, 15.35], [-2.901, 6.586, 15.366], [-3.64, 8.895, 15.391], [-7.554, 5.061, 15.384], [1.015, 2.734, 15.414], [-5.742, 3.521, 16.069], [-1.072, 5.064, 16.057], [-5.73, 11.275, 16.089], [3.705, 9.494, 16.451], [-5.548, 6.402, 16.46], [-0.901, 7.923, 16.456], [-6.225, 8.826, 16.598], [-1.59, 10.358, 16.571], [-1.597, 2.633, 16.572], [-3.62, 12.625, 17.2], [-3.611, 4.873, 17.163], [1.033, 6.424, 17.188], [-8.009, 6.318, 17.751], [-3.367, 7.869, 17.735], [1.252, 9.411, 17.722], [0.398, 4.037, 17.816], [-4.24, 10.229, 17.832], [-4.25, 2.489, 17.822], [-6.118, 4.732, 18.315], [-1.487, 6.271, 18.305], [3.152, 7.831, 18.324], [-5.848, 7.779, 18.942], [-1.218, 9.324, 18.933], [-1.215, 1.59, 18.931], [2.644, 5.472, 18.963], [-1.989, 11.654, 18.951], [-1.99, 3.921, 18.938], [-8.669, 4.655, 19.596], [-4.035, 6.201, 19.581], [0.609, 7.751, 19.587], [0.769, 2.932, 20.072], [-3.866, 9.122, 20.071], [0.766, 10.662, 20.07], [-4.592, 11.526, 20.166], [-4.596, 3.791, 20.156], [0.046, 5.341, 20.143], [-6.569, 6.042, 20.719], [-1.934, 7.597, 20.724], [2.708, 9.137, 20.708], [-6.313, 9.054, 21.306], [-1.672, 10.604, 21.299], [-1.673, 2.864, 21.281], [2.053, 6.749, 21.454], [-7.213, 3.661, 21.474], [-2.582, 5.204, 21.417]]}}, {"contact_face": "(10-11)", "contact_strains_percent": [2.0, -5.7], "area_angstrom2": 107.6, "formula": "Cd36Nb36Si59Te41", "electron_barrier_eV": 0.45, "hole_barrier_eV": 0.79, "interface_energy_J_per_m2": 1.43, "rough_electron_barriers_at_the_semiconductors_upper_and_lower_faces_from_the_field_in_its_middle_eV": [0.29, 0.61], "k_mesh": [4, 4, 1], "largest_force_eV_per_angstrom": 0.114, "relaxation_settled": true, "thickest_mixed_layer_angstrom": 0.0, "contact_atoms": 95, "contact_atoms_over_3.6_angstrom_from_the_semiconductors": 62, "structure_from_the_learned_potential": {"lattice_angstrom": [[4.639, 9.278, 0.0], [-9.278, 4.639, 0.0], [1.913, 1.857, 37.881]], "species": ["Si", "Si", "Si", "Si", "Si", "Si", "Si", "Si", "Si", "Si", "Si", "Si", "Si", "Si", "Nb", "Nb", "Nb", "Si", "Nb", "Nb", "Nb", "Si", "Nb", "Nb", "Nb", "Si", "Te", "Te", "Cd", "Te", "Te", "Te", "Cd", "Cd", "Cd", "Cd", "Te", "Te", "Te", "Te", "Te", "Cd", "Cd", "Cd", "Cd", "Cd", "Te", "Te", "Te", "Te", "Te", "Cd", "Cd", "Cd", "Cd", "Cd", "Te", "Te", "Te", "Te", "Te", "Cd", "Cd", "Cd", "Cd", "Cd", "Te", "Te", "Te", "Te", "Te", "Cd", "Cd", "Cd", "Cd", "Cd", "Te", "Te", "Te", "Te", "Te", "Cd", "Cd", "Cd", "Cd", "Cd", "Te", "Te", "Te", "Te", "Te", "Cd", "Cd", "Cd", "Cd", "Cd", "Te", "Cd", "Te", "Te", "Te", "Te", "Te", "Nb", "Nb", "Nb", "Si", "Si", "Si", "Nb", "Nb", "Nb", "Si", "Nb", "Si", "Si", "Nb", "Nb", "Si", "Si", "Si", "Si", "Si", "Si", "Si", "Si", "Si", "Si", "Si", "Si", "Si", "Si", "Si", "Nb", "Nb", "Nb", "Nb", "Nb", "Nb", "Nb", "Nb", "Nb", "Si", "Si", "Si", "Si", "Si", "Si", "Si", "Si", "Si", "Si", "Si", "Si", "Si", "Si", "Si", "Si", "Si", "Si", "Nb", "Nb", "Nb", "Nb", "Nb", "Nb", "Nb", "Nb", "Nb", "Si", "Si", "Si"], "cartesian_positions_angstrom": [[-5.748, 5.374, -15.872], [0.442, 10.045, -15.852], [2.006, 5.372, -15.829], [-1.946, 10.538, -15.199], [-4.275, 9.778, -15.19], [-8.084, 5.899, -15.18], [-2.606, 5.11, -15.18], [3.485, 9.76, -15.165], [-0.278, 5.962, -15.163], [-4.262, 3.308, -14.564], [-5.771, 7.937, -14.536], [1.918, 7.954, -14.538], [-4.456, 12.393, -14.077], [-2.931, 7.746, -14.045], [-0.526, 8.518, -14.06], [1.085, 3.796, -14.045], [-6.691, 3.883, -14.024], [-1.26, 3.089, -13.962], [-4.403, 5.767, -13.554], [-6.047, 10.497, -13.488], [1.732, 10.549, -13.477], [-0.674, 10.972, -13.004], [-1.301, 5.776, -12.929], [0.161, 0.87, -12.875], [-3.081, 10.255, -12.883], [-6.727, 6.432, -12.814], [-3.006, 3.913, -11.731], [1.15, 5.132, -11.593], [-4.648, 7.845, -11.4], [-1.53, 8.258, -11.348], [2.61, 8.976, -11.315], [-2.721, 12.871, -11.274], [-5.058, 10.678, -10.656], [-5.0, 4.489, -9.693], [0.334, 9.122, -9.345], [-0.074, 0.184, -9.212], [-4.678, 7.005, -8.501], [0.089, 11.539, -8.034], [0.06, 2.726, -8.32], [-4.735, 11.576, -8.027], [0.019, 6.639, -8.177], [2.131, 6.956, -6.454], [-2.062, 2.335, -6.523], [-2.328, 6.963, -6.663], [-2.288, 11.577, -6.497], [-6.964, 6.98, -6.649], [2.32, 9.278, -4.92], [-2.32, 4.639, -4.92], [-2.32, 9.278, -4.92], [-6.959, 4.639, -4.92], [-6.959, 9.278, -4.92], [-4.639, 9.278, -3.28], [0.0, 0.0, -3.28], [0.0, 4.639, -3.28], [0.0, 9.278, -3.28], [-4.639, 4.639, -3.28], [-4.639, 11.598, -1.64], [0.0, 2.32, -1.64], [0.0, 6.959, -1.64], [0.0, 11.598, -1.64], [-4.639, 6.959, -1.64], [-2.32, 6.959, 0.0], [-2.32, 11.598, 0.0], [-6.959, 6.959, 0.0], [2.32, 6.959, 0.0], [-2.32, 2.32, 0.0], [-2.32, 9.278, 1.64], [-6.959, 4.639, 1.64], [-6.959, 9.278, 1.64], [2.32, 9.278, 1.64], [-2.32, 4.639, 1.64], [0.0, 4.639, 3.28], [0.0, 9.278, 3.28], [-4.639, 4.639, 3.28], [-4.639, 9.278, 3.28], [0.0, 0.0, 3.28], [0.0, 6.959, 4.92], [0.0, 11.598, 4.92], [-4.639, 6.959, 4.92], [-4.639, 11.598, 4.92], [0.0, 2.32, 4.92], [-6.964, 7.118, 6.59], [2.288, 6.741, 6.489], [-2.318, 2.378, 6.465], [-2.305, 7.014, 6.521], [-2.296, 11.479, 6.642], [2.311, 9.24, 7.929], [-2.485, 4.675, 8.113], [-6.805, 9.324, 8.352], [-6.738, 4.702, 8.202], [-2.262, 9.138, 8.402], [-4.677, 13.245, 9.289], [-0.051, 4.398, 9.429], [0.205, 9.188, 9.841], [-3.948, 5.259, 10.481], [-7.105, 5.185, 11.008], [-0.126, 2.192, 11.307], [-2.575, 8.698, 11.349], [-3.377, 11.534, 11.304], [-4.142, 2.414, 11.482], [-5.515, 8.247, 11.668], [2.315, 8.155, 11.683], [-1.13, 5.699, 12.087], [-3.715, 6.304, 13.21], [-5.302, 10.776, 13.231], [-2.108, 1.393, 13.227], [-5.98, 5.24, 13.295], [1.7, 5.258, 13.338], [0.104, 9.839, 13.34], [0.088, 3.478, 13.854], [-2.983, 12.695, 13.872], [-1.432, 7.973, 13.904], [-2.315, 3.998, 14.314], [-4.65, 3.169, 14.335], [-3.795, 8.783, 14.37], [3.941, 8.711, 14.392], [-6.16, 7.833, 14.405], [1.577, 7.834, 14.424], [-7.819, 5.932, 14.83], [-1.663, 10.552, 14.854], [-0.025, 5.944, 14.984], [-4.726, 5.695, 15.526], [-3.978, 11.093, 15.551], [-0.842, 1.817, 15.547], [1.483, 10.32, 15.555], [-6.283, 10.325, 15.571], [-2.4, 6.409, 15.582], [1.436, 3.848, 16.223], [-6.272, 3.852, 16.208], [-0.094, 8.497, 16.236], [-3.374, 3.675, 16.634], [2.836, 8.323, 16.68], [-4.901, 8.328, 16.666], [-8.675, 4.395, 16.763], [-2.5, 9.023, 16.772], [-0.974, 4.374, 16.762], [-0.257, 11.04, 17.335], [1.294, 6.406, 17.388], [-6.44, 6.4, 17.345], [-1.883, 1.511, 17.918], [-4.981, 10.788, 17.924], [-3.434, 6.141, 17.916], [0.466, 2.358, 17.991], [-2.63, 11.638, 17.98], [-1.084, 7.004, 18.005], [1.155, 8.914, 18.491], [-6.579, 8.904, 18.489], [-5.037, 4.265, 18.476], [4.208, 8.645, 19.104], [-3.521, 8.634, 19.107], [-1.977, 4.0, 19.109], [-7.377, 4.775, 19.126], [-1.191, 9.418, 19.131], [0.353, 4.767, 19.132], [-3.547, 2.19, 19.749], [2.652, 6.832, 19.775], [-5.091, 6.823, 19.751], [-0.613, 2.013, 20.258], [-3.714, 11.282, 20.25], [-2.153, 6.633, 20.26], [-1.323, 12.006, 20.315], [0.24, 7.371, 20.327], [-7.5, 7.362, 20.323], [2.485, 9.392, 20.883], [-5.244, 9.368, 20.885], [-3.707, 4.734, 20.871], [-8.431, 4.481, 21.464], [-2.243, 9.106, 21.467], [-0.679, 4.482, 21.475], [-6.078, 5.348, 21.568], [0.096, 10.001, 21.566], [1.667, 5.351, 21.579]]}, "structure_relaxed_in_r2scan": {"lattice_angstrom": [[4.639, 9.278, 0.0], [-9.278, 4.639, 0.0], [1.871, 1.832, 37.932]], "species": ["Si", "Si", "Si", "Si", "Si", "Si", "Si", "Si", "Si", "Si", "Si", "Si", "Si", "Si", "Nb", "Nb", "Nb", "Si", "Nb", "Nb", "Nb", "Si", "Nb", "Nb", "Nb", "Si", "Te", "Te", "Cd", "Te", "Te", "Te", "Cd", "Cd", "Cd", "Cd", "Te", "Te", "Te", "Te", "Te", "Cd", "Cd", "Cd", "Cd", "Cd", "Te", "Te", "Te", "Te", "Te", "Cd", "Cd", "Cd", "Cd", "Cd", "Te", "Te", "Te", "Te", "Te", "Cd", "Cd", "Cd", "Cd", "Cd", "Te", "Te", "Te", "Te", "Te", "Cd", "Cd", "Cd", "Cd", "Cd", "Te", "Te", "Te", "Te", "Te", "Cd", "Cd", "Cd", "Cd", "Cd", "Te", "Te", "Te", "Te", "Te", "Cd", "Cd", "Cd", "Cd", "Cd", "Te", "Cd", "Te", "Te", "Te", "Te", "Te", "Nb", "Nb", "Nb", "Si", "Si", "Si", "Nb", "Nb", "Nb", "Si", "Nb", "Si", "Si", "Nb", "Nb", "Si", "Si", "Si", "Si", "Si", "Si", "Si", "Si", "Si", "Si", "Si", "Si", "Si", "Si", "Si", "Nb", "Nb", "Nb", "Nb", "Nb", "Nb", "Nb", "Nb", "Nb", "Si", "Si", "Si", "Si", "Si", "Si", "Si", "Si", "Si", "Si", "Si", "Si", "Si", "Si", "Si", "Si", "Si", "Si", "Nb", "Nb", "Nb", "Nb", "Nb", "Nb", "Nb", "Nb", "Nb", "Si", "Si", "Si"], "cartesian_positions_angstrom": [[-5.758, 5.362, -15.911], [0.43, 10.029, -15.915], [1.99, 5.372, -15.869], [-1.92, 10.507, -15.219], [-4.262, 9.776, -15.198], [-8.079, 5.884, -15.22], [-2.585, 5.13, -15.204], [3.497, 9.761, -15.202], [-0.267, 5.95, -15.19], [-4.281, 3.334, -14.623], [-5.778, 7.961, -14.61], [1.925, 7.969, -14.612], [-4.48, 12.412, -14.08], [-2.959, 7.785, -14.009], [-0.512, 8.534, -14.045], [1.09, 3.789, -14.038], [-6.698, 3.894, -13.988], [-1.284, 3.122, -14.014], [-4.411, 5.766, -13.594], [-6.055, 10.52, -13.508], [1.732, 10.529, -13.54], [-0.651, 11.005, -13.036], [-1.256, 5.774, -12.94], [0.152, 0.896, -12.911], [-3.063, 10.292, -12.92], [-6.708, 6.428, -12.885], [-3.036, 3.927, -11.806], [1.168, 5.13, -11.595], [-4.646, 7.857, -11.435], [-1.528, 8.275, -11.351], [2.619, 8.991, -11.321], [-2.758, 12.978, -11.208], [-4.962, 10.688, -10.663], [-5.012, 4.551, -9.72], [0.318, 9.093, -9.33], [-0.111, 0.152, -9.144], [-4.685, 7.027, -8.459], [0.092, 11.559, -8.083], [0.05, 2.712, -8.313], [-4.738, 11.528, -7.996], [0.001, 6.613, -8.16], [2.119, 6.957, -6.456], [-2.091, 2.335, -6.538], [-2.338, 6.964, -6.654], [-2.267, 11.581, -6.513], [-6.98, 6.974, -6.646], [2.32, 9.278, -4.92], [-2.32, 4.639, -4.92], [-2.32, 9.278, -4.92], [-6.959, 4.639, -4.92], [-6.959, 9.278, -4.92], [-4.639, 9.278, -3.28], [0.0, 0.0, -3.28], [0.0, 4.639, -3.28], [0.0, 9.278, -3.28], [-4.639, 4.639, -3.28], [-4.639, 11.598, -1.64], [0.0, 2.32, -1.64], [0.0, 6.959, -1.64], [0.0, 11.598, -1.64], [-4.639, 6.959, -1.64], [-2.32, 6.959, 0.0], [-2.32, 11.598, 0.0], [-6.959, 6.959, 0.0], [2.32, 6.959, 0.0], [-2.32, 2.32, 0.0], [-2.32, 9.278, 1.64], [-6.959, 4.639, 1.64], [-6.959, 9.278, 1.64], [2.32, 9.278, 1.64], [-2.32, 4.639, 1.64], [0.0, 4.639, 3.28], [0.0, 9.278, 3.28], [-4.639, 4.639, 3.28], [-4.639, 9.278, 3.28], [0.0, 0.0, 3.28], [0.0, 6.959, 4.92], [0.0, 11.598, 4.92], [-4.639, 6.959, 4.92], [-4.639, 11.598, 4.92], [0.0, 2.32, 4.92], [-6.964, 7.129, 6.596], [2.295, 6.756, 6.488], [-2.322, 2.426, 6.463], [-2.304, 7.054, 6.546], [-2.298, 11.5, 6.654], [2.32, 9.269, 7.857], [-2.503, 4.703, 8.134], [-6.803, 9.343, 8.339], [-6.795, 4.717, 8.16], [-2.273, 9.174, 8.427], [-4.735, 13.539, 9.43], [-0.05, 4.352, 9.388], [0.225, 9.119, 9.757], [-3.919, 5.262, 10.55], [-6.962, 5.27, 10.997], [-0.097, 2.202, 11.297], [-2.562, 8.824, 11.452], [-3.421, 11.645, 11.279], [-4.184, 2.367, 11.476], [-5.484, 8.26, 11.624], [2.301, 8.191, 11.607], [-1.137, 5.699, 12.14], [-3.709, 6.325, 13.263], [-5.299, 10.771, 13.253], [-2.136, 1.384, 13.248], [-5.923, 5.188, 13.338], [1.695, 5.225, 13.374], [0.062, 9.84, 13.308], [0.103, 3.427, 13.897], [-2.95, 12.679, 13.864], [-1.407, 7.945, 13.951], [-2.298, 4.05, 14.334], [-4.612, 3.13, 14.356], [-3.769, 8.815, 14.359], [3.993, 8.749, 14.356], [-6.142, 7.814, 14.365], [1.595, 7.832, 14.355], [-7.805, 5.901, 14.868], [-1.65, 10.551, 14.915], [0.005, 5.948, 15.023], [-4.7, 5.678, 15.567], [-3.96, 11.093, 15.554], [-0.84, 1.774, 15.557], [1.494, 10.284, 15.556], [-6.251, 10.29, 15.576], [-2.385, 6.391, 15.622], [1.484, 3.831, 16.26], [-6.249, 3.851, 16.232], [-0.06, 8.478, 16.253], [-3.362, 3.655, 16.663], [2.833, 8.318, 16.651], [-4.898, 8.315, 16.663], [-8.669, 4.361, 16.784], [-2.489, 8.999, 16.79], [-0.952, 4.347, 16.769], [-0.244, 11.002, 17.349], [1.318, 6.363, 17.401], [-6.426, 6.362, 17.361], [-1.892, 1.501, 17.926], [-4.981, 10.771, 17.927], [-3.434, 6.121, 17.946], [0.47, 2.346, 18.008], [-2.624, 11.645, 18.005], [-1.074, 7.0, 18.024], [1.161, 8.882, 18.502], [-6.57, 8.87, 18.505], [-5.038, 4.228, 18.492], [4.205, 8.618, 19.123], [-3.522, 8.604, 19.138], [-1.98, 3.976, 19.131], [-7.382, 4.753, 19.141], [-1.193, 9.388, 19.149], [0.35, 4.738, 19.149], [-3.568, 2.154, 19.766], [2.639, 6.794, 19.78], [-5.107, 6.792, 19.772], [-0.64, 1.999, 20.263], [-3.739, 11.271, 20.265], [-2.177, 6.62, 20.279], [-1.337, 11.997, 20.355], [0.228, 7.35, 20.354], [-7.514, 7.35, 20.357], [2.47, 9.348, 20.894], [-5.258, 9.329, 20.906], [-3.728, 4.689, 20.898], [-8.448, 4.441, 21.48], [-2.25, 9.063, 21.507], [-0.706, 4.452, 21.512], [-6.106, 5.338, 21.609], [0.082, 9.979, 21.617], [1.65, 5.338, 21.605]]}}], "notes_on_the_results": {"notes": ["in cells 1 and 2 the two interfaces together are rich in the semiconductor's anions, as the search could choose among a face's endings and add atoms; a real contact with fewer to draw on could have another barrier", "the search could add or remove atoms at the chemical potentials given, as if from a reservoir, and the interface energy includes what that gained; had the two crystals been their only source, with pure elements left over, the same cells would give 2.07 J/m², or less if those elements reacted in turn", "the calculated gap is 0.2 to 0.4 eV narrower than the measured one"]}, "run_times": ["structure search with the learned potential PET-MAD, 2 runs (172 atoms): 731 to 1,512 s each on 16 vCPUs (AMD EPYC, Intel Xeon).", "r²SCAN relaxation in our DFT code, 2 runs (172 atoms): 463 to 727 s each on 16 vCPUs (Intel Xeon).", "r²SCAN single point in our DFT code (172 atoms): 924 s on 60 vCPUs (Intel Xeon).", "r²SCAN single point in our DFT code (172 atoms): 324 s on 60 vCPUs (AMD EPYC)."]}